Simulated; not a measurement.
{"formula": "ZnCO3", "space_group": "R-3c", "property": "quasiparticle band gap", "method": {"name": "G₀W₀ from r²SCAN with the DFT code's correction for the incomplete basis and the self-energy's off-diagonal terms, without phonons or spin–orbit coupling, but for the values that name the coupling", "program": "The DFT code, with the basis correction and the off-diagonal terms from", "known_error": "In our tests on 8 compounds of Zn, G₀W₀ from r²SCAN with the basis correction and the self-energy's diagonal alone missed 4 measured band gaps by 0.3 eV on average (by 11% in the median) and by 0.6 at worst, and was too wide in 3 and too narrow in 1. It lay from 0.13 eV below to 1.20 eV above the 4 measured optical gaps, which excitons can lower, and differed from them by 18% in the median. Spin–orbit coupling was included in those tests. This record also has the off-diagonal terms, which usually narrow the gaps of Zn's oxides. With them and with spin–orbit coupling, in 3 compounds of Zn, G₀W₀ from r²SCAN missed 3 measured band gaps by 0.2 eV on average (by 9% in the median) and by 0.3 at worst, and was too wide in 2 and too narrow in 1."}, "notes": ["For the gap with spin–orbit coupling, each band edge is moved as the coupling moves it in r²SCAN.", "Excitons absorb light below this gap: by some tens of meV in a covalent semiconductor, by up to several tenths of an eV in an oxide, and by 1 to 4 eV where molecular ions or separate groups, such as NO₂⁻ or VO₄³⁻, hold them.", "Coordinates of k are in the reciprocal axes of the conventional cell."], "caution": "The crystal's structure or ground state is in some doubt; see the notes after the results.", "values": {"band_gap_eV": 7.06, "gap_type": "indirect", "valence_top_at": "zone-boundary point k = (0, 0.5, 1)", "conduction_bottom_at": "near k = (0, 0, 0.86)", "least_direct_gap_eV": 8.0, "least_direct_gap_at": "near k = (0, 0, 0.62)", "numerical_error_eV": 0.25, "quasiparticle_weight_at_valence_top": 0.8, "quasiparticle_weight_at_conduction_bottom": 0.84, "gap_between_the_same_states_in_r²SCAN_eV": 4.42, "gap_between_the_same_states_with_bare_exchange_eV": 15.7, "band_gap_with_spin_orbit_eV": 7.06, "least_direct_gap_with_spin_orbit_eV": 7.99}, "structure": {"cell": {"a": 4.65, "c": 14.959}, "sites": [["Zn", "6b", 0, 0, 0], ["C", "6a", 0, 0, 0.25], ["O", "18e", 0.2763, 0, 0.25]], "relaxed_in": "r²SCAN", "starting_structure": "a measured one from the Crystallography Open Database"}, "ground_state": {"method": "r²SCAN", "program": "dft", "energy_above_hull_meV_per_atom": 0, "band_gap_eV": 4.41, "magnetic_order": "none"}, "notes_on_the_results": {"notes": ["On 64 k-points, with the screening and the empty bands cut off at 100 eV, G₀W₀'s gap is an unconverged 6.63 eV between the two states that form the edges with the basis correction, but before the bands mix. Extrapolating the mesh, from 32 and 64 points, changes that by 0.00 eV. The DFT code's own correction for the incomplete basis, taken from two further runs on that finer mesh, one without it and one with it and with the program's own choice of bands and screening cutoff, changes it by +0.51 eV. The self-energy's off-diagonal terms, which let the bands mix, are from one more run on that mesh, and change the gap by −0.08 eV. An edge lies between the mesh's points, where the correction is interpolated. The numerical error is about ±0.25 eV, mostly from the basis. The basis's share of that error isn't measured for this crystal, but is taken as 40% of the correction, and at least 0.25 eV. That of the mixing isn't estimated, and is left out.", "Where r²SCAN mixes Zn's filled 3d levels into the valence top, the off-diagonal terms can undo part of that and raise the top, though no second code has checked by how much.", "The weights Z, the gaps between the same states and any remark on the bands' order are for the states before they mix.", "The compact d levels of Zn converge very slowly with the basis in GW, so where they form a band edge, the gap rests on the DFT code's correction for that basis, and may be off by a few tenths of an eV. Its accuracy isn't established for Zn, where the error may be larger.", "Spin–orbit coupling changes r²SCAN's gap by under 0.02 eV.", "The quasiparticle equation is linearised, but for the off-diagonal terms' effect, which is the difference between its roots with and without them. The weights Z are from the runs without the basis correction.", "The DFT code gives the quasiparticle levels and their correction for the basis, and our own scripts extrapolate them in k-points and interpolate them onto a denser mesh of k-points.", "The remaining notes are on the crystal's structure and ground state.", "Learned potentials relaxed some other structures of this formula and put them higher, and DFT didn't calculate them, so one may still be lower."]}, "run_times": {"this_property": ["G₀W₀@r²SCAN quasiparticle energies with their ground state, 2 runs (10 atoms, 246 bands, 100 eV screening cutoff): 10 s (32 k-points) and 15 s (4×4×4 k-mesh) on 4 vCPUs (AMD EPYC).", "r²SCAN single point with band energies, 2 runs (10 atoms, 100 k-points): 5 s (bands at 2 k-points) and 7 s (bands at 9 k-points) on 4 vCPUs.", "G₀W₀@r²SCAN quasiparticle energies without the basis correction, with their ground state (10 atoms, 4×4×4 k-mesh, 246 bands, 100 eV screening cutoff): 75 s on 4 vCPUs (Intel Xeon).", "G₀W₀@r²SCAN quasiparticle energies with the basis correction, with their ground state (10 atoms, 4×4×4 k-mesh, 179 bands, 101 eV screening cutoff): 1.7 min on 4 vCPUs (Intel Xeon).", "G₀W₀@r²SCAN quasiparticle energies with the basis correction and off-diagonal terms, with their ground state (10 atoms, 4×4×4 k-mesh, 179 bands, 101 eV screening cutoff): 32 s on 4 vCPUs (Intel Xeon).", "r²SCAN+SOC single point with band energies (10 atoms, 100 k-points, with a search for the band edges over many further k-points): 7 s on 16 vCPUs (AMD EPYC).", "Together these used 18 vCPU-minutes."]}}